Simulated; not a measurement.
{"film": "amorphous InGaZnO₄ (cooled at 3 K/ps)", "defect": "one H in an oxygen vacancy", "method": "Plane-wave PAW DFT in VASP 6.6.1, with the potentials In_d, Ga_d_GW, Zn, O and H, at 450 eV, in a periodic amorphous cell of about 72 metal atoms, made self-consistent at the one k-point (¼, ¼, ¼). Each run begins with a rough one in PBEsol, which in a charged cell gives a BRMIX warning, as it starts from neutral atoms. Every run is a single point at a structure that r²SCAN relaxed in our DFT code, in a cell that a learned potential had quenched. A defect's structure is a minimum from a search about one site. It needn't be the lowest there, nor its charge the stable one. The cell has one defect for about 100 O, and a uniform background cancels any charge. Its O are matched to the perfect film's by the least movement, which also names any vacant site, and a distance from the defect is from the nearest of that site and its H. r²SCAN and LAK are meta-GGAs, and HSE06 is a screened hybrid. A quadrupole coupling, as NMR sees it, is C_Q = eQV_zz/h, where V_zz is the largest principal value in size of the electric field gradient at the nucleus, with the atoms at rest and no spin. η is that tensor's asymmetry, from 0 to 1, and near 1 the sign of C_Q means little. Q is 2.85783 for ²H, −25.58 for ¹⁷O, 772 for ¹¹⁵In, 107 for ⁷¹Ga and 122 for ⁶⁷Zn, in mb (Pyykkö, Mol. Phys. 116, 1328, 2018), the last good to 8%. The cores are frozen, so their polarisation is left out. The atoms described are any H, any hydroxyl's O, the nearest metal to any H on metal and, where electrons are trapped, the nearby metal or pair of metals whose spheres gain most s electrons in r²SCAN. Beside an H, those must also match the metals that hold the electrons in our DFT code. If that leaves no O or no metal, the most changed one is added, which is that within 4 Å whose 1s level the defect moves most, up or down. In, Ga and Zn count as bonded to O within 2.65, 2.35 and 2.5 Å, and to H within 2.45, 2.2 and 2.25, and H to O within 1.3.", "film's_making": "The film is modelled by 8 cubic, periodic and stoichiometric cells of 168 atoms, with no surface and no hydrogen of their own. A learned potential cooled each from a melt, at 3 K/ps from 1,900 to 700 K, at no pressure. r²SCAN relaxed the cells to zero pressure, though a cube keeps a shear stress of about 1 GPa, and aged them: it put a vacancy (neutral, and +2) or a proton at each O, or a hydride beside each metal atom, relaxed, undid that and relaxed again, and kept any form that was over 0.04 eV lower with no O–O or metal–metal bond. A wider search can still find lower ones. A sputtered or ALD film isn't made so, and its structure may differ.", "known_errors": "Against PySCF's r²SCAN with all electrons in 11 small molecules, the gradients at In, Ga and Zn were on average 10 to 12% too small with the usual potentials, and 2 to 4% with semicore ones, which free the next s and p shells. With either they were about 4% too small at O, and 3% too large at H. In four cells of amorphous InGaZnO₄, semicore potentials raised In's by 10%, Ga's by 9% and Zn's by 4%. No value here is corrected for that. In five defects' cells with the usual potentials, a cutoff of 600 eV or four k-points moved an element's in r²SCAN by under 1% on average. No larger cell was tried, and no second code has repeated a film.", "lab_check": "Against seven measured couplings of Zn, Ga and O in crystalline oxides and hydroxides, r²SCAN's median miss was 20%, which misses our bar of 15%, LAK's 20% and HSE06's 18%. r²SCAN's were 20 to 26% too small at three Ga, 43% at the one Zn, and up to 17% too large at three O. With semicore potentials, which we tried afterwards, its median miss was 18%. We found none at In or H, or in a film.", "series": "Quadrupole couplings: single H atoms in oxygen vacancies in amorphous InGaZnO₄ (cooled at 3 K/ps)", "cell": {"name": "cell 4, site 151", "atoms_with_no_defect": "In24 Ga24 Zn24 O96", "side_Å": 12.76, "film's_density_g/cm³": 5.88}, "charge": "−1", "hydrogen_is": "H on metal", "metals_about_the_vacant_site_in_the_perfect_film": "Ga2Zn", "atoms_within_4_Å_of_the_defect_or_described_below,_by_their_numbers_in_this_cell,_xyz_in_Å": "the vacant site: 0.93 -0.84 0.42; H 167: 0.00 0.00 0.00; Ga 41: 0.15 1.02 1.14; Ga 45: 2.01 -1.14 -0.67; Zn 60: 1.27 -1.84 1.73; O 139: -1.48 -0.94 -1.59; O 90: 1.49 0.35 -1.97; In 8: -2.20 0.93 -0.78; O 80: -1.68 1.09 1.53; O 111: 1.56 0.79 2.32; O 141: -0.64 2.01 -1.77; O 163: 0.87 2.60 0.48; Ga 28: 1.18 2.32 -1.35; O 76: -0.09 -1.13 3.18; Ga 27: -1.49 -2.52 -0.64; Zn 57: -0.07 -0.51 -2.96; O 118: 3.28 -1.73 2.23; O 117: -1.86 -2.21 1.17; O 103: 2.26 -2.51 -1.89; O 154: 3.97 -0.42 -0.60; Zn 64: -2.00 -0.68 2.48; O 159: -0.18 -3.87 -0.65; Zn 63: 4.38 -0.38 1.37; Ga 26: 1.08 0.13 3.94; O 129: 0.82 -3.63 2.85; Zn 48: 2.61 2.39 1.61; O 99: -3.84 -0.29 -0.18; Zn 58: 3.55 -3.57 1.57", "about_this_form": ["A wider search in r²SCAN has since found a lower form at this site and charge.", "In r²SCAN this form's highest filled level lies over the conduction edge or within 0.3 eV of it, so in a larger cell the band may take its electrons.", "Its H is bonded as at charge +1, and metals nearby trap the two further electrons. Except in Ga-rich films with no In, such forms nearly always lie over their site's form at +1 in HSE06, even with the Fermi level at the conduction edge."], "nuclei": [{"nucleus": "²H of atom 167", "is": "an H on metal", "neighbours_(and_how_many_O_each_metal_has)": "Ga at 1.54 Å (3 O); nearest O at 2.37 and 2.49 Å", "C_Q_MHz": {"r²SCAN": 0.077, "LAK": 0.08, "HSE06": 0.077}, "η": {"r²SCAN": 0.12, "LAK": 0.12, "HSE06": 0.13}}, {"nucleus": "¹⁷O of atom 154", "is": "the most changed O within 4 Å", "neighbours_(and_how_many_O_each_metal_has)": "Ga at 1.89 Å (4 O), Zn at 1.96 Å (4 O), Zn at 2.02 Å (4 O), Ga at 2.09 Å (3 O)", "from_the_defect_Å": 3.23, "in_the_perfect_film": "Ga at 1.93 Å (4 O), Ga at 1.93 Å (4 O), Zn at 2.00 Å (4 O), Zn at 2.06 Å (4 O)", "moved_from_there_Å": 0.09, "in_the_perfect_film_in_r²SCAN": {"C_Q_MHz": 3.12, "η": 0.6}, "C_Q_MHz": {"r²SCAN": 2.8, "LAK": 2.77, "HSE06": -2.87}, "η": {"r²SCAN": 0.98, "LAK": 0.95, "HSE06": 0.96}}, {"nucleus": "⁷¹Ga of atom 41", "is": "the nearest metal to an H on metal", "neighbours": "O at 1.86, 1.86 and 1.87 Å; H at 1.54 Å; nearest metal Zn at 2.85 Å", "from_the_defect_Å": 1.54, "in_the_perfect_film": "O at 1.84, 1.85, 1.85 and 1.87 Å; nearest metal Zn at 2.81 Å", "moved_from_there_Å": 0.36, "in_the_perfect_film_in_r²SCAN": {"C_Q_MHz": 16.6, "η": 0.55}, "C_Q_MHz": {"r²SCAN": -22.2, "LAK": -22.3, "HSE06": -22.7}, "η": {"r²SCAN": 0.53, "LAK": 0.53, "HSE06": 0.54}}, {"nucleus": "⁷¹Ga of atom 45", "is": "a metal with a share of the trapped electrons", "neighbours": "O at 1.85, 2.04 and 2.09 Å; nearest metal Zn at 2.61 Å", "from_the_defect_Å": 1.56, "in_the_perfect_film": "O at 1.80, 1.84, 1.87 and 1.93 Å; nearest metal Zn at 3.01 Å", "moved_from_there_Å": 0.44, "s_electrons_gained_in_r²SCAN": 0.14, "in_the_perfect_film_in_r²SCAN": {"C_Q_MHz": -15.0, "η": 0.85}, "C_Q_MHz": {"r²SCAN": -29.5, "LAK": -31.0, "HSE06": -30.8}, "η": {"r²SCAN": 0.81, "LAK": 0.79, "HSE06": 0.79}}, {"nucleus": "⁶⁷Zn of atom 60", "is": "a metal with a share of the trapped electrons", "neighbours": "O at 2.07, 2.12 and 2.16 Å; nearest metal Ga at 2.61 Å", "from_the_defect_Å": 1.68, "in_the_perfect_film": "O at 1.97, 1.97, 2.02 and 2.02 Å; nearest metal Ga at 2.92 Å", "moved_from_there_Å": 0.35, "s_electrons_gained_in_r²SCAN": 0.05, "in_the_perfect_film_in_r²SCAN": {"C_Q_MHz": 24.7, "η": 0.6}, "C_Q_MHz": {"r²SCAN": -16.0, "LAK": -17.1, "HSE06": -17.1}, "η": {"r²SCAN": 0.92, "LAK": 0.9, "HSE06": 0.88}}], "other_atoms_within_4_Å": {"columns": "the atom (and its neighbours), its distance from the defect in Å, C_Q in MHz in the perfect film in r²SCAN, the same here in r²SCAN, LAK and HSE06, and η here in r²SCAN", "rows": ["O 139 (InGaZn) 2.36 -4.36 -4.26 -4.13 -4.40 0.90", "O 90 (Ga2Zn2) 2.49 2.93 3.68 3.58 3.71 0.56", "In 8 (6 O) 2.52 246 257 257 269 0.22", "O 80 (In2GaZn) 2.53 2.57 -1.55 -1.57 1.63 0.99", "O 111 (Ga2Zn) 2.58 5.19 4.65 4.49 4.76 0.51", "O 141 (In2Ga) 2.75 5.68 5.72 5.36 5.98 0.46", "O 163 (InGa2Zn) 2.78 3.52 2.65 2.50 2.80 0.16", "Ga 28 (5 O) 2.93 -18.2 -18.8 -19.1 -19.5 0.51", "O 76 (InGaZn2) 2.96 -2.62 2.11 2.03 2.16 0.90", "Ga 27 (4 O) 2.99 -15.9 -14.4 -14.4 -15.1 0.81", "Zn 57 (4 O) 3.00 9.4 -8.3 -8.5 -8.6 0.88", "O 118 (GaZn3) 3.10 -2.18 1.83 1.73 1.92 0.90", "O 117 (Ga2Zn) 3.12 5.08 5.40 5.09 5.58 0.48", "O 103 (InGaZn) 3.14 -4.20 -3.28 -3.09 -3.46 0.89", "Zn 64 (4 O) 3.26 -22.9 -19.0 -19.5 -19.8 0.66", "O 159 (In2Ga) 3.40 5.52 5.61 5.25 5.87 0.42", "Zn 63 (4 O) 3.60 -21.5 -18.7 -18.9 -19.5 0.58", "Ga 26 (4 O) 3.66 -19.0 -19.4 -19.3 -20.5 0.47", "O 129 (In3Zn) 3.70 -2.29 -2.65 -2.56 -2.71 0.76", "Zn 48 (4 O) 3.83 34.7 35.9 36.8 36.6 0.51", "O 99 (In2Zn) 3.86 5.44 5.52 5.11 5.75 0.24", "Zn 58 (4 O) 3.95 35.7 36.8 37.6 36.9 0.12"]}, "run_times": ["r²SCAN ground state, with core levels and field gradients, in VASP, 2 runs (168 atoms): 831 to 926 s each on 16 vCPUs (AMD EPYC).", "LAK ground state, with core levels and field gradients, in VASP (168 atoms): 801 s on 16 vCPUs (AMD EPYC).", "HSE06 ground state, with core levels and field gradients, in VASP (168 atoms): 2,955 s on 16 vCPUs (AMD EPYC)."]}